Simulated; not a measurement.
{"material": "Pm-3m YPt₃(111) on I4/mmm In(101)", "family": "joints between two conductors", "design": {"substrate": "In", "film": "YPt3", "fit": 1}, "method": "One abrupt interface between two stoichiometric slabs in vacuum, at 0 K, with the film strained to the substrate. Indices are on the axes of each space group's standard setting. Each crystal was relaxed beforehand in r²SCAN+rVV10 in VASP. The learned potential PET-MAD ranked its faces and endings, and with D3 chose the arrangement, and but for magnetic metals and some other magnets set the film's thinning and inner displacements and each slab's far face, which DFT holds as they are. r²SCAN+rVV10 in our DFT code (PAW, 480 eV, dipole correction) relaxed up to 6 Å on each side of the interface, and the same atoms of each slab alone, for up to three pairs of endings. The values are those of the pair with the highest work of separation less the cost of its two cuts, which is the potential's less what the bare slabs gain in DFT.", "check_against_measurements": {"summary": "The works were compared with published values for 30 pairs. The 6 pairs of solid elements, whose values rest on estimated surface energies, were 0.27 J/m² off (root mean square), but the 24 of a metal on a carbide, nitride or boride, mostly measured as liquid drops and then raised by 28% (the median by which the solid metals' calculated surface energies exceed their liquids' measured surface tensions), were 1.3 J/m² too high on average, and their differences hardly beat predicting none (1.15 against 1.26 J/m²). The work functions of 41 faces, nearly all of elements, were 0.31 eV off, and 0.11 eV too low on average. Works between other compounds, and the distance, are unchecked. About a fifth of the library was added after this comparison: most of its magnets, ordered alloys and semimetals, every crystal of over 24 atoms, and those with Pr, Nd or a noble gas.", "properties": {"work of separation": {"bar": "missed, with an error in a change of 1.18 J/m², against a bar of 0.45 and 1.44 for predicting no change", "least_change_taken_as_resolved": "1.45 J/m²"}, "contact potential": {"bar": "missed, with an error in a change of 0.41 eV, against a bar of 0.30 and 0.82 for predicting no change", "least_change_taken_as_resolved": "0.45 eV"}}}, "warnings": ["Nothing tests how far the two crystals would react in time, or whether this interface could be grown. Other faces, endings or oxygen contents can give very different values."], "caution": "Some of these results are doubtful; see the notes after them.", "substrate": {"formula": "In", "space_group": "I4/mmm", "face": "(101)", "cells_in_the_ending": 1, "outer_planes_before_relaxing": "In, In at 2.7 Å", "bare_work_function_eV": 3.96}, "film": {"formula": "YPt3", "space_group": "Pm-3m", "face": "(111)", "cells_in_the_ending": 1, "outer_planes_before_relaxing": "YPt₃, YPt₃ at 2.4 Å", "on_the_relaxed_bare_face": "each element's outermost atom lies at a depth of 0.0 Å for Y and 0.2 Å for Pt", "note": "The lattice lengths are the unstrained crystal's, and the bare levels the strained film's.", "bare_work_function_eV": 4.38}, "fit": "1 cell of YPt₃(111) on 3 of In(101), with [1-10] along [1-3-1], in 28.6 Å² and 35 atoms; the film is strained by −0.3% and −0.9% in the plane and +0.6% along its normal", "values": {"work_of_separation_J_per_m2": 2.6, "shortest_distance_across_A": 2.72, "contact_potential_eV": 0.42}, "standard_errors": {}, "definitions": {"work_of_separation_J_per_m2": "The energy to part the interface into two relaxed slabs, with the film still strained.", "shortest_distance_across_A": "The shortest distance between an atom of the substrate and one of the film.", "contact_potential_eV": "The film's work function less the substrate's, on the bare faces that join."}, "search": ["the learned potential PET-MAD, with D3's dispersion, relaxed 32 placings, and has a work of separation of 2.49 J/m² for this one", "YPt₃ ends, before relaxing and in one cell of its face, in YPt₃, YPt₃ at 2.4 Å"], "other_endings": [], "bonding": "shortest distance across 2.72 Å (Pt–In, the film's atom first); contacts within 1.17 times their covalent radii and 0.7 Å of both atoms' shortest: Pt–In 21.0 per nm² at 2.72–2.78 Å, Y–In 3.5 per nm² at 3.36 Å", "structure": {"cell_A": [[4.96, 2.882, 0.0], [-4.96, 2.882, 0.0], [0.0, 0.0, 38.4]], "symbols": "In In In In In In In In In In In In In In In Y Pt Pt Pt Y Pt Pt Pt Y Pt Pt Pt Y Pt Pt Pt Y Pt Pt Pt", "substrate_atoms": 15, "positions_from_the_learned_potential_A": [[-0.0, 3.93, 7.55], [1.65, 2.95, 10.26], [-3.31, 1.97, 12.89], [0.33, 3.29, 15.94], [-2.49, 2.84, 19.04], [1.65, 1.05, 7.55], [-1.65, 2.95, 10.26], [3.31, 1.97, 12.89], [-2.93, 3.55, 16.13], [4.22, 2.78, 17.8], [-1.65, 1.05, 7.55], [0.0, 0.06, 10.26], [-0.0, 1.97, 12.89], [3.31, 3.78, 15.24], [0.83, 2.85, 18.93], [-2.49, 2.86, 30.85], [-0.02, 1.4, 30.6], [2.48, 2.85, 30.6], [-0.01, 4.31, 30.6], [4.13, 2.85, 28.27], [1.66, 4.31, 28.29], [-0.85, 2.85, 28.29], [1.66, 1.39, 28.29], [0.82, 2.85, 25.92], [-1.66, 4.29, 25.92], [-4.14, 2.85, 25.92], [-1.66, 1.41, 25.92], [-2.48, 2.85, 23.57], [-0.01, 1.39, 23.55], [2.5, 2.85, 23.55], [-0.01, 4.31, 23.55], [4.13, 2.85, 21.08], [1.63, 4.25, 21.19], [-0.79, 2.85, 21.19], [1.63, 1.45, 21.19]], "relaxed_positions_A": [[0.0, 3.93, 7.55], [1.65, 2.95, 10.26], [-3.31, 1.97, 12.89], [0.29, 3.14, 15.98], [-2.5, 2.87, 19.09], [1.65, 1.05, 7.55], [-1.65, 2.95, 10.26], [3.31, 1.97, 12.89], [-2.87, 3.5, 16.17], [4.36, 2.73, 17.76], [-1.65, 1.05, 7.55], [0.0, 0.06, 10.26], [0.0, 1.97, 12.89], [3.25, 3.71, 15.27], [0.8, 2.84, 19.0], [-2.51, 2.87, 30.87], [-0.04, 1.42, 30.62], [2.46, 2.87, 30.62], [-0.04, 4.33, 30.62], [4.11, 2.87, 28.3], [1.64, 4.33, 28.31], [-0.87, 2.87, 28.31], [1.64, 1.41, 28.31], [0.8, 2.87, 25.95], [-1.68, 4.31, 25.95], [-4.16, 2.87, 25.95], [-1.68, 1.43, 25.95], [-2.51, 2.87, 23.61], [-0.04, 1.42, 23.57], [2.47, 2.87, 23.57], [-0.04, 4.33, 23.56], [4.11, 2.88, 21.11], [1.62, 4.28, 21.23], [-0.82, 2.88, 21.24], [1.62, 1.47, 21.24]], "largest_force_eV_per_A": 0.023}, "notes_on_the_results": {"warnings": ["The calculated cell of In differs in shape from its measured one by over 5%, so the fit and the strains may not be the real crystal's.", "In the joined cell, through much of the slab of In, some distances between neighbours have changed by about 0.6 Å beyond any strain, so it may no longer have the structure that is named."]}, "run_times": ["structure search with the learned potential PET-MAD and D3 (35 atoms): 97 s on 16 vCPUs (AMD EPYC).", "r²SCAN+rVV10 relaxation of a slab in our DFT code, 3 runs (15 to 35 atoms): 30 to 82 s each on 16 vCPUs (AMD EPYC, Intel Xeon).", "r²SCAN+rVV10 single point of a slab in our DFT code, 3 runs (15 to 35 atoms): 24 to 75 s each on 16 vCPUs (AMD EPYC, Intel Xeon)."]}